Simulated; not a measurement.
{"formula": "ScRh2Ge2", "space_group": "I4/mmm", "property": "Bader charges", "method": {"name": "r²SCAN, with Bader's analysis of the density", "program": "our DFT code", "known_error": "In our tests on over 100 crystals, our DFT code's and VASP's mean charges of an element differed by 0.01 e in the median, and by about 0.3 e at most, in perchlorates, where our DFT code's match a calculation with all the electrons."}, "notes": ["A Bader charge is not an oxidation state: in a salt it's usually smaller, and in an alloy it also counts how the atoms share the space.", "Our own script averages the atoms' charges, and gives any maximum of the density on a bond between two like atoms of a non-metal or metalloid to those atoms.", "Electrons between the atoms, as in an electride, count as an atom's unless the density has a maximum there."], "structure": {"cell": {"a": 4.038, "c": 10.159}, "sites": [["Sc", "2a", 0, 0, 0], ["Rh", "4d", 0, 0.5, 0.25], ["Ge", "4e", 0, 0, 0.3808]], "relaxed_in": "r²SCAN", "starting_structure": "a calculated one from the Open Quantum Materials Database"}, "values": {"mean_charges_e": {"Sc": 1.65, "Rh": -0.69, "Ge": -0.13}, "mean_basin_volumes_Å3": {"Sc": 12.2, "Rh": 18.6, "Ge": 16.8}}, "ground_state": {"method": "r²SCAN", "program": "our DFT code", "energy_above_hull_meV_per_atom": 84, "magnetic_order": "none"}, "run_times": {"this_property": ["Our DFT code, r²SCAN single point with Bader charges (5 atoms, 1,125 k-points): 14 s on 4 vCPUs (Intel Xeon)."]}}